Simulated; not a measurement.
{"formula": "TaV(PO4)3", "space_group": "R3c", "property": "effective masses", "method": {"name": "r²SCAN+U without spin–orbit coupling or phonons, as the bare bands' conductivity masses, averaged over each edge's carriers at 300 K", "program": "The DFT code and BoltzTraP2 26.3.1"}, "notes": ["A carrier's mass is the harmonic mean over directions.", "The distance to the next band is the least at one k-point, among the states within 0.1 eV of the edge.", "A density-of-states mass is that of one band with both spins which would hold as many carriers.", "Spin–orbit coupling on its heavy atoms can change the masses markedly.", "The moments are held in their order, which a real crystal may have lost at 300 K. Another order, even of nearly the same energy, can halve or double a heavy mass.", "These masses can depend strongly on the U, and with the same U two codes differed by a quarter in one of our tests. Real carriers in such a crystal may hop as small polarons, which are left out.", "The remaining notes are on the crystal's structure and ground state.", "r²SCAN+U can choose the wrong magnetic order, or give one to a crystal that really has none.", "A U can give moments to a compound with one d electron that really has none, as it does the metal SrVO₃, and VO₂, whose ions really pair."], "caution": "Some of these results are doubtful; see the notes after them.", "values": {"electron_mass_mₑ": 4.5, "electron_masses_by_direction_mₑ": {"in the ab plane": 4.7, "along c": 4.1}, "electron_density_of_states_mass_mₑ": 6.5, "effective_density_of_conduction_states_at_300_K_per_cm3": 4.2e+20, "conduction_bottom_at": "Γ", "distance_to_the_next_conduction_band_of_its_spin_eV": 0.0, "distance_to_the_conduction_bottom_of_the_other_spin_eV": 0.83, "hole_mass_mₑ": 5.5, "hole_masses_by_direction_mₑ": {"in the ab plane": 6.0, "along c": 4.7}, "hole_density_of_states_mass_mₑ": 2.8, "effective_density_of_valence_states_at_300_K_per_cm3": 1.2e+20, "valence_top_at": "Γ", "distance_to_the_next_valence_band_of_its_spin_eV": 0.1, "distance_to_the_valence_top_of_the_other_spin_eV": 1.12}, "structure": {"cell": {"a": 8.6, "c": 21.62}, "sites": [["Ta", "6a", 0, 0, -0.0014], ["V", "6a", 0, 0, 0.2181], ["P", "18b", 0.0561, 0.3777, 0.2775], ["O", "18b", 0.0201, 0.1931, 0.5531], ["O", "18b", 0.0357, 0.1933, 0.27], ["O", "18b", 0.1565, 0.4661, 0.6166], ["O", "18b", 0.1657, 0.467, 0.335]], "relaxed_in": "r²SCAN+U (U = 1 eV on V)", "starting_structure": "a guess, made by putting other elements into another crystal's structure, and relaxing or resizing it with learned potentials"}, "ground_state": {"method": "r²SCAN+U", "program": "dft", "energy_above_hull_meV_per_atom": 0, "magnetic_order": "ferromagnetic", "kind_of_order_is_decided_in_this_method": false}, "notes_on_the_results": {"notes": ["Two bands of one spin meet at the conduction bottom.", "The gap of these bands, 1.00 eV, is well under HSE06's, 2.66, but HSE06 can overstate the gaps of such compounds, so either may be the nearer.", "The remaining notes are on the crystal's structure and ground state.", "The magnetic order is undecided, since the lowest states are too close to rank with confidence.", "The gap depends on the order: in r²SCAN+U and on the same k-points, another state, with opposed spins and no net moment, has a gap that is 0.15 eV wider."], "on_the_method": {"known_error": "We have no test on magnets or on bands as narrow as its electrons' and holes', whose masses depend strongly on the functional and the U, and whose real carriers often hop as small polarons."}}, "run_times": {"this_property": ["r²SCAN+U single point with band energies, 6 runs (34 atoms, 108 k-points, spin-polarised): from 31 s (bands at 1 k-point) to 4.5 min (bands at 320 k-points) on 16 vCPUs (AMD EPYC), summing to 15 min.", "BoltzTraP2, band interpolation and Boltzmann transport (34 atoms, 6 bands, 278 irreducible k-points): 4 s on 4 vCPUs (AMD EPYC).", "Together these used 4.0 vCPU-hours."]}}